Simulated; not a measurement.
{"material": "amorphous Ge₂₉Te₇₁", "family": "infrared chalcogenide glasses", "design": {"base": "Te", "second": "Ge", "second_percent": 29, "third": null, "third_percent": 0, "fourth": null, "fourth_percent": 0}, "nominal_atomic_percent": {"Ge": 29.0, "Te": 71.0}, "method": "A learned potential (a NEP) cooled 6 melts of about 100 atoms (starting temperature 1200 K) at 0.7 K/ps, under 0.3 GPa, and another, PET-MAD, annealed them. r²SCAN+rVV10 then relaxed each glass's atoms and volume at 0 K. The melts were cooled under a load, which was chosen to bring six trial glasses near their measured densities. So fast a quench leaves more disorder than a real glass has, and the composition may really crystallise or unmix. VASP then calculated the cells in r²SCAN+rVV10 at one k-point, without spin. A learned potential proposes how the ions follow a strain or a field, and directions in which it slides are pinned. That can leave one cell's modulus a fifth too high. The moduli are Voigt's averages, an upper bound. Neighbours are counted within 0.4 Å of the sum of their covalent radii but not across four-membered rings, and their means are over the atoms. The mean bond length averages each kind of bond's median. The formation energy is from the elements' crystals and molecules, with no correction. The electrons' responses are plain r²SCAN's. The spectrum is of independent electrons on a finer mesh, with the empty bands raised by HSE06's shift. Tauc's line is fitted where α is 100,000 to 400,000 per cm. The index is at 1550 nm, from that spectrum alone. The index leaves out the defects' absorption, below the Tauc gap or under 0.25 eV in r²SCAN. A nearly gapless cell's index can be a fifth from the others'.", "check_against_measurements": {"summary": "Against measurements on chalcogenide films and glasses, this method's mean error, and its root-mean-square error in a change, were: density 3% low and 4% (32 cases, and 1 with no value); Young's modulus 14% low and 20% (32 cases); index 7% high and 11% (18 cases); dielectric constant κ 4% high and 24% (8 cases, and 2 with no value); Tauc gap 22% low and 29% (27 cases). Over amorphous materials of all sorts, they were 1% high and 2% for 50 bond lengths, and 1% high and 13% for 53 coordination numbers. Between like materials the Tauc gap did no better than predicting no change. There were too few cases to judge dielectric constant κ. No formation energy or thermal conductivity was compared.", "properties": {"density": {"bar": "met", "least_change_taken_as_resolved": "10%"}, "Young's modulus": {"bar": "missed, with an error in a change of 20%, against a bar of 13% and 44% for predicting no change", "least_change_taken_as_resolved": "22%"}, "refractive index": {"bar": "missed, with an error in a change of 11%, against a bar of 3.5% and 22% for predicting no change", "least_change_taken_as_resolved": "13%"}, "mean bond length": {"bar": "missed, with an error in a change of 2.7% among films, against a bar of 2% and 22% for predicting no change", "least_change_taken_as_resolved": "4%"}, "mean coordination number": {"bar": "missed, with an error in a change of 13% (15% among films), against a bar of 10% and 69% for predicting no change", "least_change_taken_as_resolved": "17%"}}, "failed": {"Tauc gap, between like materials": "an error in a change of 29%, against a bar of 9% and 24% for predicting no change"}}, "remarks": ["Tauc's line is fitted to the cells' mean r²SCAN spectrum of independent electrons, raised by that much, where α is 100,000 to 400,000 cm⁻¹."], "density_g_per_cm3": {"mean": 5.396, "standard_error": 0.035, "cells": 6}, "youngs_modulus_gpa": {"mean": 20.706, "standard_error": 0.804, "cells": 6}, "refractive_index": {"mean": 4.426, "standard_error": 0.101, "cells": 4}, "tauc_gap_ev": {"mean": 0.508, "standard_error": 0.045, "cells": 4}, "mean_coordination": {"mean": 2.627, "standard_error": 0.025, "cells": 6}, "mean_bond_length_angstrom": {"mean": 2.674, "standard_error": 0.005, "cells": 6}, "formation_energy_ev_per_atom": {"mean": 0.065, "standard_error": 0.002, "cells": 6}, "neighbours": {"Ge": {"Ge": {"number": 0.23, "median_distance_angstrom": 2.517}, "Te": {"number": 3.483, "median_distance_angstrom": 2.637}}, "Te": {"Ge": {"number": 1.423, "median_distance_angstrom": 2.637}, "Te": {"number": 0.761, "median_distance_angstrom": 2.829}}}, "spectrum": {"note": "Near and below the gap it includes the defect states that so fast a quench leaves.", "photon_energy_ev": [0.5, 1.0, 1.5, 2.0, 2.5, 3.0, 3.5], "epsilon_2": [8.048, 7.799, 13.2, 14.616, 14.602, 12.981, 11.863]}, "notes_on_the_results": {"remarks": ["Cell 1 gave no response to a field. Its gap in r²SCAN is under 0.25 eV, which is too narrow for a finite field.", "Cell 2 gave no response to a field. Its gap in r²SCAN is under 0.25 eV, which is too narrow for a finite field.", "Cell 3 gave no response to a field. Its ε∞ was very uneven or far too large, as a level in the gap can make it, and is left out.", "HSE06's highest filled and lowest empty levels at Γ, which may be a defect's, lie 0.16, 0.48, 0.52, 0.63 eV apart in the cells. It puts the six levels on each side of the gap 0.29 eV further apart, on average, than r²SCAN does.", "The cells' own indices are 4.178, 4.601, 4.333, 4.611, and those cells' mean density is 5.400 g/cm³.", "These cells' mean spectrum absorbs at the index's wavelength (α is about 60,000 cm⁻¹), so that figure is the real part."]}, "run_times": ["melt and quench on a learned NEP in LAMMPS, and an anneal on PET-MAD-S 1.6, 6 runs (100 atoms): 954 to 1,323 s each on 4 vCPUs (AMD EPYC).", "r²SCAN+rVV10 relaxation in VASP, 6 runs (100 atoms): 780 to 1,800 s each on 16 vCPUs (AMD EPYC, Intel Xeon).", "r²SCAN response to a field in VASP, with no result, 2 runs: 62 to 106 s each on 16 vCPUs (Intel Xeon).", "r²SCAN+rVV10 elastic constants in VASP, 6 runs (100 atoms): 850 to 1,568 s each on 16 vCPUs (AMD EPYC, Intel Xeon).", "HSE06 levels in VASP, 4 runs (100 atoms): 187 to 1,286 s each on 16 vCPUs (AMD EPYC, Intel Xeon).", "r²SCAN optical spectrum in VASP, 4 runs (100 atoms): 486 to 1,096 s each on 16 vCPUs (AMD EPYC, Intel Xeon).", "r²SCAN response to a field in VASP, 2 runs (100 atoms): 4,077 to 4,292 s each on 16 vCPUs (AMD EPYC).", "r²SCAN+rVV10 force constants in VASP, 2 runs (100 atoms): 515 to 1,008 s each on 16 vCPUs (AMD EPYC, Intel Xeon)."]}